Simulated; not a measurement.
{"reaction": "SiH3(NSi2H6) + NH3 → SiH2(NH2)(NSi2H6) + H2", "what": "Exchange of H in trisilylamine (TSA) with NH3, in the gas", "ligands": {"NSi2H6": "disilylamido", "NH2": "amido"}, "about": "Each species is calculated as one uncharged molecule in vacuum, in its lowest form found, whatever its form in a real solid, liquid or vapour. Molecules are chosen to fill series, and some have never been made.", "series": ["Exchange of H in SiH3Z with NH3, in the gas", "Exchange of H in SiH3(NSi2H6) with a co-reactant, in the gas"], "method": {"program": "The DFT code, in Gaussian basis sets, with all electrons and scalar relativity (X2C).", "structures": "Shapes, conformers and spins were searched with the learned potential OrbMol-v2. The lowest few of each spin were then relaxed in PBE0-D3(BJ), which also gave the harmonic vibrations. That used x2c-TZVPPall on C and H, and the energies' basis on other atoms.", "energies": "Single points on those structures, each with a search for lower electronic states, in x2c-TZVPPall (quadruple zeta from K on) with added diffuse functions, and with no counterpoise correction. Open shells are unrestricted, and so is a singlet where that lowers it. Each species has the spin that is lowest in ωB97M-V, which is the main method. ωB97M(2) is a double hybrid.", "CCSD(T)": "On restricted Hartree–Fock orbitals, in x2c-TZVPPall, plus MP2's change on going to x2c-QZVPPall with added diffuse functions. Hf to Hg instead have cc-pwCVTZ-PP and cc-pwCVQZ-PP, with core potentials. The valence is correlated, with any shells just under it, and the rest is frozen. It isn't extrapolated to a complete basis.", "thermal_terms": "An ideal gas at 1 bar, of rigid rotors with PBE0-D3(BJ)'s unscaled harmonic vibrations. The entropy of modes under about 100 cm⁻¹ is damped by Grimme's formula. Only one conformer counts, so entropies and free energies of floppy molecules are rough. All the methods share these terms, and the spin–orbit shift.", "charges_and_bond_orders": "Intrinsic charges and spin populations come from the DFT code's own form of intrinsic atomic orbitals, and bond orders are Wiberg–Mayer indices in similar orbitals.", "spin_orbit_coupling": "Only degenerate radicals' first-order lowering is counted, from their PBE0 orbitals, or for a free atom from the DFT code's built-in PBE atom."}, "check_against_measurements": "On 30 measured exchange enthalpies (nearly all the mean, per ligand, of replacing all of a centre's halides, methyls or hydrides with HF or water), ωB97M-V is off by a mean of 5 kJ/mol (11%), and passes the marks that were set beforehand. Its changes between like molecules are 19% off, and 58 of the 58 clear ones have the right sign. The other methods' mean errors are PBE0-D3(BJ) 15% on 32, r²SCAN-D4 10% on 32, ωB97M(2) 9.7%, CCSD(T) 7.6%. Cases that the two ωB97M functionals were probably fitted to don't count for those.", "check_of_the_search": "Of 139 random reactions that were searched again, with 2.5 times the effort and other random starts, 0 of 263 species and 2 of 32 saddles came out over 4 kJ/mol lower. The largest fall in a barrier was 41 kJ/mol (13%). The reaction enthalpies moved by a mean of 0.1 kJ/mol (0.04%). That leaves out 1 whose repeat hadn't ended.", "products_less_reactants": {"enthalpy_at_298_K_kJ_per_mol": {"ωB97M-V": -55.1, "PBE0-D3(BJ)": -50.3, "r²SCAN-D4": -57.3, "ωB97M(2)": -53.8, "CCSD(T)": -54.8}, "agreement": "The 5 values agree on its sign. They span 7 kJ/mol, or 13% of ωB97M-V's.", "its_parts_kJ_per_mol": {"ωB97M-V electronic energy": -42.6, "spin–orbit shift": 0.0, "PBE0-D3(BJ) zero-point energy": -15.4, "heating to 298 K": 2.9}, "PBE0-D3(BJ)_entropy_at_298_K_J_per_mol_K": -18, "ωB97M-V_Gibbs_energy_at_1_bar_kJ_per_mol": {"298 K": -50, "500 K": -47, "700 K": -45}, "D3(BJ)_dispersion's_part_of_PBE0's_value_kJ_per_mol": -4.8}, "barrier": {"path": "One step, in the reactant's spin, in which one molecule of the co-reactant binds to the centre, and passes a hydrogen to the leaving ligand's donor atom. No other mechanism was searched, and one may be faster. Any complex of the two reactants isn't calculated here. Where a Lewis acid meets a base such as NH3 or H2O, the barrier from their complex can be higher by 100 kJ/mol or more.", "search": "It's the lowest found in 24 tries with the learned potential OrbMol-v2, refined in PBE0-D3(BJ). Only the potential's own saddle, which lies close by, was followed downhill to both sides.", "check_against_measurements": "This kind of step is unchecked, as the check had no such case. A check on 9 measured activation energies (of β-hydride elimination from alkyls of B, Al and Ga, and of the decay of SiH4, Si2H6 and GeH4) missed its marks, as only 5 gave a saddle in PBE0. With ωB97M-V added for such saddles, 9 of the same cases give one, and ωB97M-V is off by a mean of 10 kJ/mol (6.3%), and most on Si2H6, whose saddle lies under its products. Its changes between like molecules are 83% off, and too few are clear for a verdict.", "from_the_separate_reactants_to_the_saddle_without_tunnelling": {"enthalpy_at_298_K_kJ_per_mol": {"ωB97M-V": 140.3, "PBE0-D3(BJ)": 122.9, "r²SCAN-D4": 124.9, "ωB97M(2)": 147.3, "CCSD(T)": 150.1}, "agreement": "The 5 values agree on its sign. They span 27 kJ/mol, or 19% of ωB97M-V's.", "its_parts_kJ_per_mol": {"ωB97M-V electronic energy": 148.6, "spin–orbit shift": 0.0, "PBE0-D3(BJ) zero-point energy": -1.7, "heating to 298 K": -6.6}, "PBE0-D3(BJ)_entropy_at_298_K_J_per_mol_K": -156, "ωB97M-V_Gibbs_energy_at_1_bar_kJ_per_mol": {"298 K": 187, "500 K": 218, "700 K": 249}, "D3(BJ)_dispersion's_part_of_PBE0's_value_kJ_per_mol": -11.7}, "saddle_in_PBE0-D3(BJ)": {"imaginary_wavenumber_cm⁻¹": 1288, "breaking": [{"bond": "N–H", "length_Å": 1.195, "order": 0.52}, {"bond": "Si–H", "length_Å": 1.949, "order": 0.24}], "forming": [{"bond": "H–H", "length_Å": 1.164, "order": 0.29}, {"bond": "Si–N", "length_Å": 1.861, "order": 0.59}], "moving_hydrogen's_intrinsic_charge_e": 0.27, "centre's_intrinsic_charge_e": 0.99, "atoms_Å": "Si 0.000 0.000 0.000; H 1.367 -0.614 -0.155; H -0.572 -0.114 -1.358; H -1.827 0.533 0.421; Si -0.896 2.598 1.142; N 0.398 1.475 0.788; Si 2.073 1.762 1.164; H -1.723 2.935 -0.040; H -1.750 2.173 2.279; H -0.200 3.849 1.566; H 2.901 1.925 -0.059; H 2.173 2.993 1.985; H 2.631 0.626 1.945; N -0.766 -1.277 1.116; H -1.646 -0.483 0.960; H -0.879 -2.217 0.755; H -0.386 -1.305 2.054"}}, "rates": {"method": "Transition-state theory for this one path, with no tunnelling or recrossing, for a free precursor molecule in 100 Pa of the co-reactant. It's capped where the step or its reverse would outrun the collisions of hard spheres 5 Å across. Where the two bind by over about 90 kJ/mol, most of the precursor can be held as their complex, and reacts more slowly than this. It's the forward rate alone, in the high-pressure limit, so a small molecule at a reactor's pressure can be far slower, and a surface far faster. The rates aren't checked against measurements, and an error of 10 kJ/mol changes one 8-fold at 300 °C. The methods share their entropies, whose error can be tenfold too, and isn't in the spread.", "200 °C": {"log10_of_the_rate_per_s": {"ωB97M-V": -13.6, "PBE0-D3(BJ)": -11.7, "r²SCAN-D4": -11.9, "ωB97M(2)": -14.4, "CCSD(T)": -14.7}, "spread_across_methods_in_powers_of_ten": 3.0, "in_ωB97M-V": {"set_by": "the saddle", "ΔH_kJ_per_mol": 140, "log10_of_the_prefactor_of_exp(−ΔH/RT)_per_s": 1.8}}, "300 °C": {"log10_of_the_rate_per_s": {"ωB97M-V": -10.9, "PBE0-D3(BJ)": -9.3, "r²SCAN-D4": -9.4, "ωB97M(2)": -11.5, "CCSD(T)": -11.7}, "spread_across_methods_in_powers_of_ten": 2.5, "in_ωB97M-V": {"set_by": "the saddle", "ΔH_kJ_per_mol": 141, "log10_of_the_prefactor_of_exp(−ΔH/RT)_per_s": 2.0}}, "400 °C": {"log10_of_the_rate_per_s": {"ωB97M-V": -8.9, "PBE0-D3(BJ)": -7.5, "r²SCAN-D4": -7.7, "ωB97M(2)": -9.4, "CCSD(T)": -9.6}, "spread_across_methods_in_powers_of_ten": 2.1, "in_ωB97M-V": {"set_by": "the saddle", "ΔH_kJ_per_mol": 142, "log10_of_the_prefactor_of_exp(−ΔH/RT)_per_s": 2.1}}}, "species": [{"species": "SiH3(NSi2H6)", "name": "trisilylamine (TSA)", "formula": "H9NSi3", "spin": "singlet", "starts_relaxed": {"by the learned potential": 16, "by DFT, until clearly higher": 1}, "in_PBE0-D3(BJ)": {"bonds_to_the_centre": [{"ligand": "H", "count": 3, "distances_Å": {"Si–H": 1.487}, "bond_order": 0.94, "relaxed_force_constant_N_per_m": 280, "ligand's_intrinsic_charge_e": -0.13}, {"ligand": "NSi2H6", "count": 1, "distances_Å": {"Si–N": 1.735}, "bond_order": 0.85, "relaxed_force_constant_N_per_m": 389, "ligand's_intrinsic_charge_e": -0.38}], "angles_degrees": {"H–Si–H": [108, 109], "H–Si–N": [107, 111]}, "centre's_charge_e": {"intrinsic": 0.79, "Bader": 2.83}, "dipole_moment_D": 0.0, "highest_filled_level_eV": -7.68, "orbital_gap_eV": 7.14, "zero_point_energy_kJ_per_mol": 214.9, "entropy_at_298_K_J_per_mol_K": 361, "strongest_harmonic_infrared_bands_[cm⁻¹,km/mol]": [[938, 1090], [964, 394], [1016, 285], [2213, 455], [2220, 453]], "atoms_Å": "Si 0.000 0.000 0.000; H 1.149 -0.921 0.203; H -0.486 -0.125 -1.398; H -1.106 -0.387 0.913; Si -0.524 2.951 0.202; N 0.563 1.606 0.334; Si 2.214 1.868 0.798; H -1.846 2.410 -0.209; H -0.668 3.662 1.499; H -0.057 3.929 -0.814; H 3.154 1.410 -0.258; H 2.386 3.330 1.008; H 2.544 1.150 2.056"}}, {"species": "NH3", "name": "ammonia", "formula": "H3N", "smiles": "N", "spin": "singlet"}, {"species": "SiH2(NH2)(NSi2H6)", "name": "amino(disilylamino)silane", "formula": "H10N2Si3", "spin": "singlet", "starts_relaxed": {"by the learned potential": 32, "by DFT, until clearly higher": 3}, "in_PBE0-D3(BJ)": {"bonds_to_the_centre": [{"ligand": "H", "count": 2, "distances_Å": {"Si–H": 1.484}, "bond_order": 0.9, "relaxed_force_constant_N_per_m": 281, "ligand's_intrinsic_charge_e": -0.16}, {"ligand": "NH2", "count": 1, "distances_Å": {"Si–N": 1.709}, "bond_order": 0.9, "relaxed_force_constant_N_per_m": 397, "ligand's_intrinsic_charge_e": -0.35}, {"ligand": "NSi2H6", "count": 1, "distances_Å": {"Si–N": 1.731}, "bond_order": 0.83, "relaxed_force_constant_N_per_m": 380, "ligand's_intrinsic_charge_e": -0.4}], "angles_degrees": {"H–Si–H": [110], "H–Si–N": [104, 105, 113, 115], "N–Si–N": [110]}, "centre's_charge_e": {"intrinsic": 1.08, "Bader": 2.96}, "dipole_moment_D": 1.54, "highest_filled_level_eV": -7.5, "orbital_gap_eV": 7.15, "zero_point_energy_kJ_per_mol": 263.7, "entropy_at_298_K_J_per_mol_K": 405, "strongest_harmonic_infrared_bands_[cm⁻¹,km/mol]": [[918, 336], [946, 340], [966, 241], [2209, 271], [2219, 392]], "atoms_Å": "Si 0.000 0.000 0.000; H -0.993 -0.779 0.781; H -0.694 0.736 -1.095; N 0.789 0.983 1.154; H 1.458 1.691 0.901; H 0.372 1.163 2.050; Si 2.224 -1.995 0.110; N 1.143 -1.006 -0.823; Si 1.229 -0.985 -2.554; H 1.630 -2.211 1.453; H 3.562 -1.368 0.271; H 2.409 -3.306 -0.564; H 1.340 0.407 -3.062; H 2.439 -1.747 -2.958; H 0.037 -1.611 -3.185"}}, {"species": "H2", "name": "hydrogen", "formula": "H2", "smiles": "[H][H]", "spin": "singlet"}], "run_times": ["search over shapes, conformers and spins, with the learned potential OrbMol-v2, 4 runs (2 to 15 atoms): 10 to 40 s each on 4 vCPUs (AMD EPYC).", "PBE0-D3(BJ) relaxations and vibrations, in the DFT code, 4 runs (2 to 15 atoms): 3 to 80 s each on 4 vCPUs (AMD EPYC).", "single points in four functionals, with PBE0's charges and bond orders, in the DFT code, 4 runs (2 to 15 atoms): 10 to 69 s each on 4 vCPUs (AMD EPYC).", "CCSD(T) in a triple-zeta basis, and MP2 in a quadruple-zeta one, in the DFT code, 3 runs (13 to 17 atoms): 15 to 53 s each on 16 vCPUs (AMD EPYC).", "CCSD(T) in a triple-zeta basis, and MP2 in a quadruple-zeta one, in the DFT code, 2 runs (2 to 4 atoms): 3 s each on 4 vCPUs (AMD EPYC).", "search for the saddle point, with the learned potential OrbMol-v2 (17 atoms): 127 s on 4 vCPUs (Intel Xeon).", "PBE0-D3(BJ) saddle search and vibrations, in the DFT code (17 atoms): 39 s on 8 vCPUs (AMD EPYC).", "single points in four functionals, with PBE0's charges and bond orders, in the DFT code (17 atoms): 33 s on 8 vCPUs (AMD EPYC)."]}